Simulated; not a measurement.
{"formula": "PdTe", "space_group": "P6_3/mmc", "property": "electron–phonon coupling and superconductivity", "method": {"name": "Harmonic phonons and their coupling to the electrons by linear response in PBEsol, with spin–orbit coupling, and then the isotropic Eliashberg equations, with an assumed μ* of 0.13, the conventional value (arXiv:cond-mat/9604124), which we take at the phonons' root mean square energy", "program": "dft", "known_error": "In our tests on 11 heavy superconductors it gave 0.4 to 3.4 times the measured transition temperatures, and typically 0.8 times."}, "notes": ["The mesh of phonons stands for a supercell 11 Å wide. The electrons' smearing of 0.4 eV, with which the phonons were calculated, can hide a weak charge-density wave. For the sums over the Fermi surface, the phonons and their coupling were interpolated onto a much denser mesh.", "Our own script gets the gap at 0 K, which is Δ and not 2Δ, from the isotropic transition by Mitrović's fit, the coherence length from that gap, and the penetration depth from λ and the plasma energy, as means over directions for a crystal without defects.", "It's in PBEsol since the DFT code's linear response in r²SCAN doesn't take spin–orbit coupling."], "caution": "Some of these results are doubtful; see the notes after them.", "values": {"electron_phonon_coupling_lambda": 0.71, "lambda_by_the_element_that_moves": {"Pd": 0.35, "Te": 0.36}, "three_lowest_branches_share_of_lambda_percent": 48, "most_strongly_coupled_share_of_the_zone_that_gives_half_of_lambda_percent": 44, "superconducting_temperature_K": 2.9, "superconducting_temperature_at_other_mu_star_K": {"0.10": 3.9, "0.16": 2.0}, "superconducting_temperature_anisotropic_K": 2.9, "superconducting_temperature_by_mcmillans_formula_K": 3.1, "superconducting_temperature_by_allen_and_dynes_formula_K": 3.2, "superconducting_gap_meV": 0.44, "gap_spread_percent": 35, "london_penetration_depth_nm": 47, "coherence_length_nm": 160, "sommerfeld_coefficient_with_phonon_enhancement_mJ_per_K2_per_mol_of_formula_units": 5.6, "states_of_both_spins_at_fermi_level_per_eV_per_atom": 0.7, "plasma_energy_eV": 5.5, "root_mean_square_fermi_speed_1e6_m_per_s": 0.59, "coupling_weighted_logarithmic_mean_phonon_energy_meV": 9.7, "coupling_weighted_root_mean_square_phonon_energy_meV": 11, "lambda_times_mean_square_phonon_energy_meV2": 92, "phonon_energy_below_which_half_of_lambda_lies_meV": 9.7, "highest_phonon_energy_meV": 24}, "measured": ["The measured electron–phonon coupling is about 0.7, by McMillan's formula, from the critical temperature, on a polycrystal (Yadav et al., arXiv:2408.00216, 2024).", "The measured superconducting critical temperature is about 4.25 K, by specific heat, on a single crystal (Chapai et al., Scientific Reports, 2023).", "The measured Sommerfeld coefficient is 6.3 mJ/K² per mole of formula units, below 10 K, from the heat capacity, on a polycrystal (Yadav et al., arXiv:2408.00216, 2024).", "The coupling isn't measured directly. It is fitted to a tunnelling spectrum, or worked out from the critical temperature with an assumed Coulomb repulsion.", "A measured coefficient includes the enhancement of the electrons' mass by phonons and by spin fluctuations.", "Measured: Sommerfeld coefficient 3.15 mJ/(K² mol of atoms) (below 10 K, from the heat capacity, on a polycrystal).", "Measured: electron–phonon coupling constant 0.7 (polycrystal, by McMillan's formula, McMillan formula from Tc and a Debye temperature of 200 K).", "Measured: superconducting temperature 3.85 K (NiAs type, depends on preparation and exact stoichiometry).", "Measured: superconducting temperature 3.85 K (B8_1)."], "structure": {"cell": {"a": 4.183, "c": 5.739}, "sites": [["Pd", "2a", 0, 0, 0], ["Te", "2c", "1/3", "2/3", 0.25]], "relaxed_in": "r²SCAN", "starting_structure": "a measured one from the Crystallography Open Database"}, "ground_state": {"method": "r²SCAN", "program": "dft", "energy_above_hull_meV_per_atom": 23, "magnetic_order": "none"}, "notes_on_the_results": {"notes": ["The values aren't for the structure given, but for the one to which it relaxes again in PBEsol without spin–orbit coupling, where its volume is 3.3% smaller.", "The density of states is averaged over much less than 0.1 eV, and a mean over that range differs from it.", "The anisotropic transition temperature is from equations that let the gap vary over the Fermi surface, and follow the density of states away from the Fermi level. At a quarter of that temperature, the middle 90% of the states at the Fermi level have gaps of 0.37 to 0.53 meV, a spread of 35% of their mean.", "With an eighth of the points on the mesh for the Fermi surface, λ comes out 9% lower, and the transition 0.8 K lower. That is usually mostly the coarser mesh's own error, and no error bar. The density of states on the mesh for the Fermi surface is 8% below the converged one, so λ is probably about as much too low. The figure that is given for the states at the Fermi level is the converged one, and not the mesh's. There were 2 runs, in which the phonons' mesh, the k-points and the Fermi surface's mesh stood for supercells of the following widths. At 11, 34 and 90 Å, the Fermi surface wasn't well resolved, and λ was 0.65. The run at 11, 34 and 135 Å gave this result. The phonons' own mesh wasn't refined. At q = (0.5, 0, 0) and q = (0.5, 0, 0.5) in the reciprocal axes of the cell that is given, where a distortion would double the primitive cell, the phonons are merely interpolated, so an instability there could be missed.", "The Fermi level lies on a narrow peak, where the density of states is 36% above its mean over about 0.2 eV either way. The smeared phonons don't feel that peak, and scattering would wash it out, so λ may be too high. Spin fluctuations are left out, and if they are strong here they would lower the transition, or remove it.", "The remaining notes are on the crystal's structure and ground state.", "Learned potentials relaxed some other structures of this formula and put them higher, and DFT didn't calculate them, so one may still be lower."]}, "run_times": {"this_property": ["PBEsol single point (4 atoms, 144 k-points): 4 s on 4 vCPUs (AMD EPYC).", "PBEsol relaxation, 2 runs (4 atoms): 9 s (567 k-points, 5 steps) and 21 s (3,072 k-points, 6 steps) on 4 vCPUs (AMD EPYC).", "PBEsol+SOC DFPT electron–phonon coupling with its ground state, Boltzmann resistivity and Eliashberg equations, 2 runs (4 atoms, 486 k-points, 18-point q-mesh): 33 min (9,216-point fine k- and q-mesh) and 56 min (31,104-point fine k- and q-mesh) on 60 vCPUs (Intel Xeon).", "Together these used 89 vCPU-hours."]}}